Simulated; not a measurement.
{"series": "dissociative adsorption, as the reaction changes (crystal: AlAs; face: (110); cover of the other sites: none; at two bonded surface atoms (bare Al and bare As))", "what_changes": "the reaction", "about": "These values are gathered from the members' own records, and the series may have further members that aren't given here. A pair of members is compared in the methods that have both. The methods disagree on it if two put it in opposite orders, each by more than any stated margin, and it's otherwise too close to tell if one is within that margin. Signs are counted likewise. A percentage is null where the mean size is within the margin. Agreement between methods doesn't show that they're right.", "quantities": [{"quantity": "the barrier from the lowest earlier minimum on the surface to the saddle, in eV", "methods_and_checks": ["Plane-wave PAW DFT on slabs in VASP 6.6.1, with no zero-point terms. A learned potential proposed the structures, r²SCAN+rVV10 converged them, and any other method is a single point on those. This sort of step missed our check against measurements. Against 3 measured activation energies of hydrides' and HCl's sticking on Si(001) and Ge(001), with zero-point terms added and the lowest of our mechanisms for each, r²SCAN+rVV10 was off by 0.33 eV on average (98% of their mean size), and too low in each. On the same structures the error was 0.26 eV (77%) in HSE06-D3(BJ), 0.21 eV (62%) in rev-vdW-DF2, 0.19 eV (57%) in RPBE. An apparent activation energy of sticking is only a rough measure of the saddle's energy from the gas. These checks, and any counts of repeated searches, are from calculations in our DFT code, another code. On our DFT code's structures for 81 cases, VASP's barriers and energies differed from that code's by a mean 0.016 eV in r²SCAN+rVV10 (1.4% of their mean size), by 0.009 eV or less in HSE06-D3(BJ) and RPBE (under 1%), and by 0.031 eV in rev-vdW-DF2 (3%). In the 38 quickest of 64 cases that were repeated whole, r²SCAN+rVV10's values differed by a median 0.013 eV (1%). But three of those searches ended with another path or site, and had values up to fourfold, or 1.5 eV, apart. RPBE has no dispersion term, so can put a state that dispersion binds, as it does a large adsorbed molecule, far too high. The methods' agreement is therefore also counted without it."], "members": [{"member": "As(CH₃)₃(g) → As(CH₃)₂* + CH₃*", "note": "In its lowest product a fragment is also bonded to a further atom of the surface, and other members may have missed such a form.", "r²SCAN+rVV10": 2.02, "HSE06-D3(BJ)": 2.22, "rev-vdW-DF2": 1.85, "RPBE": 1.99}, {"member": "Bi(CH₃)₃(g) → Bi(CH₃)₂* + CH₃*", "note": "Its own record lists a doubt.", "r²SCAN+rVV10": 0.92, "HSE06-D3(BJ)": 1.02, "rev-vdW-DF2": 0.87, "RPBE": 0.91}, {"member": "GaCl₃(g) → GaCl₂* + Cl*", "note": "Its own record lists a doubt. Its saddle is very loose, or another motion's.", "r²SCAN+rVV10": 0.72, "HSE06-D3(BJ)": 0.69, "rev-vdW-DF2": 0.63, "RPBE": 0.43}, {"member": "GeH₄(g) → GeH₃* + H*", "note": "Its reaction energy is for the product in which GeH₃ goes to the As atom and H to the Al atom, and its other values are for a path on which GeH₃ goes to the Al atom and H to the As atom.", "r²SCAN+rVV10": 1.07, "HSE06-D3(BJ)": 1.11, "rev-vdW-DF2": 1.02, "RPBE": 1.06}, {"member": "H₂S(g) → SH* + H*", "r²SCAN+rVV10": 0.89, "HSE06-D3(BJ)": 0.96, "rev-vdW-DF2": 0.87, "RPBE": 0.85}, {"member": "H₂Se(g) → SeH* + H*", "r²SCAN+rVV10": 0.72, "HSE06-D3(BJ)": 0.78, "rev-vdW-DF2": 0.71, "RPBE": 0.67}, {"member": "NH₂N(CH₃)₂(g) → NH₂* + N(CH₃)₂*", "note": "Its own record lists a doubt. In its lowest product a fragment is also bonded to a further atom of the surface, and other members may have missed such a form. Its reaction energy is for the product in which NH₂ goes to the As atom and N(CH₃)₂ to the Al atom, and its other values are for a path on which NH₂ goes to the Al atom and N(CH₃)₂ to the As atom.", "r²SCAN+rVV10": 1.1, "HSE06-D3(BJ)": 1.6, "rev-vdW-DF2": 0.97, "RPBE": 1.25}, {"member": "NH₃(g) → NH₂* + H*", "r²SCAN+rVV10": 1.9, "HSE06-D3(BJ)": 2.0, "rev-vdW-DF2": 1.78, "RPBE": 1.78}, {"member": "PH₂C(CH₃)₃(g) → PHC(CH₃)₃* + H*", "note": "In its lowest product a fragment is also bonded to a further atom of the surface, and other members may have missed such a form. Its reaction energy is for the product in which PHC(CH₃)₃ goes to the As atom and H to the Al atom, and its other values are for a path on which PHC(CH₃)₃ goes to the Al atom and H to the As atom.", "r²SCAN+rVV10": 1.48, "HSE06-D3(BJ)": 1.54, "rev-vdW-DF2": 1.41, "RPBE": 1.41}, {"member": "Sb(CH₃)₃(g) → Sb(CH₃)₂* + CH₃*", "note": "Its own record lists a doubt. In its lowest product a fragment is also bonded to a further atom of the surface, and other members may have missed such a form.", "r²SCAN+rVV10": 1.58, "HSE06-D3(BJ)": 1.69, "rev-vdW-DF2": 1.45, "RPBE": 1.52}, {"member": "SbH₃(g) → SbH₂* + H*", "note": "Its reaction energy is for the product in which SbH₂ goes to the As atom and H to the Al atom, and its other values are for a path on which SbH₂ goes to the Al atom and H to the As atom.", "r²SCAN+rVV10": 0.9, "HSE06-D3(BJ)": 0.98, "rev-vdW-DF2": 0.79, "RPBE": 0.82}, {"member": "SiH₄(g) → SiH₃* + H*", "r²SCAN+rVV10": 0.76, "HSE06-D3(BJ)": 0.76, "rev-vdW-DF2": 0.79, "RPBE": 0.87}, {"member": "Si₂H₆(g) → SiH₃* + SiH₃*", "r²SCAN+rVV10": 1.37, "HSE06-D3(BJ)": 1.35, "rev-vdW-DF2": 1.29, "RPBE": 1.18}, {"member": "Te(C₂H₅)₂(g) → TeC₂H₅* + C₂H₅*", "note": "In its lowest product a fragment is also bonded to a further atom of the surface, and other members may have missed such a form.", "r²SCAN+rVV10": 1.63, "HSE06-D3(BJ)": 1.87, "rev-vdW-DF2": 1.46, "RPBE": 1.6}, {"member": "Zn(C₂H₅)₂(g) → ZnC₂H₅* + C₂H₅*", "note": "A path with no barrier was found."}], "agreement": {"margin": 0.03, "all methods but RPBE": {"on_each_member's_sign": {"agree": 14, "disagree": 0}, "on_each_pair's_order": {"agree": 81, "disagree": 3, "too_close_to_tell": 7}}, "all methods": {"on_each_member's_sign": {"agree": 14, "disagree": 0}, "on_each_pair's_order": {"agree": 80, "disagree": 4, "too_close_to_tell": 7}}, "HSE06-D3(BJ) against r²SCAN+rVV10": {"on_each_member's_sign": {"agree": 14, "disagree": 0}, "on_each_pair's_order": {"agree": 83, "disagree": 2, "too_close_to_tell": 6}, "mean_difference": 0.108, "mean_absolute_difference_as_percent_of_the_mean_size": 9.4, "mean_absolute_difference_in_changes_between_members_as_percent_of_their_mean_size": 26.4}, "rev-vdW-DF2 against r²SCAN+rVV10": {"on_each_member's_sign": {"agree": 14, "disagree": 0}, "on_each_pair's_order": {"agree": 84, "disagree": 0, "too_close_to_tell": 7}, "mean_difference": -0.0836, "mean_absolute_difference_as_percent_of_the_mean_size": 7.2, "mean_absolute_difference_in_changes_between_members_as_percent_of_their_mean_size": 13.6}, "RPBE against r²SCAN+rVV10": {"on_each_member's_sign": {"agree": 14, "disagree": 0}, "on_each_pair's_order": {"agree": 83, "disagree": 2, "too_close_to_tell": 6}, "mean_difference": -0.0514, "mean_absolute_difference_as_percent_of_the_mean_size": 7.3, "mean_absolute_difference_in_changes_between_members_as_percent_of_their_mean_size": 23.1}}}, {"quantity": "the largest rise on the whole way from the reactants to the products, any desorption included, in eV", "methods_and_checks": ["Plane-wave PAW DFT on slabs in VASP 6.6.1, with no zero-point terms. A learned potential proposed the structures, r²SCAN+rVV10 converged them, and any other method is a single point on those. This sort of step missed our check against measurements. Against 3 measured activation energies of hydrides' and HCl's sticking on Si(001) and Ge(001), with zero-point terms added and the lowest of our mechanisms for each, r²SCAN+rVV10 was off by 0.33 eV on average (98% of their mean size), and too low in each. On the same structures the error was 0.26 eV (77%) in HSE06-D3(BJ), 0.21 eV (62%) in rev-vdW-DF2, 0.19 eV (57%) in RPBE. An apparent activation energy of sticking is only a rough measure of the saddle's energy from the gas. These checks, and any counts of repeated searches, are from calculations in our DFT code, another code. On our DFT code's structures for 81 cases, VASP's barriers and energies differed from that code's by a mean 0.016 eV in r²SCAN+rVV10 (1.4% of their mean size), by 0.009 eV or less in HSE06-D3(BJ) and RPBE (under 1%), and by 0.031 eV in rev-vdW-DF2 (3%). In the 38 quickest of 64 cases that were repeated whole, r²SCAN+rVV10's values differed by a median 0.013 eV (1%). But three of those searches ended with another path or site, and had values up to fourfold, or 1.5 eV, apart. RPBE has no dispersion term, so can put a state that dispersion binds, as it does a large adsorbed molecule, far too high. The methods' agreement is therefore also counted without it."], "members": [{"member": "As(CH₃)₃(g) → As(CH₃)₂* + CH₃*", "note": "In its lowest product a fragment is also bonded to a further atom of the surface, and other members may have missed such a form.", "r²SCAN+rVV10": 2.02, "HSE06-D3(BJ)": 2.22, "rev-vdW-DF2": 1.85, "RPBE": 1.99}, {"member": "Bi(CH₃)₃(g) → Bi(CH₃)₂* + CH₃*", "note": "Its own record lists a doubt.", "r²SCAN+rVV10": 0.92, "HSE06-D3(BJ)": 1.02, "rev-vdW-DF2": 0.87, "RPBE": 0.91}, {"member": "GaCl₃(g) → GaCl₂* + Cl*", "note": "Its own record lists a doubt. Its saddle is very loose, or another motion's.", "r²SCAN+rVV10": 0.72, "HSE06-D3(BJ)": 0.69, "rev-vdW-DF2": 0.63, "RPBE": 0.43}, {"member": "GeH₄(g) → GeH₃* + H*", "note": "Its reaction energy is for the product in which GeH₃ goes to the As atom and H to the Al atom, and its other values are for a path on which GeH₃ goes to the Al atom and H to the As atom.", "r²SCAN+rVV10": 1.07, "HSE06-D3(BJ)": 1.11, "rev-vdW-DF2": 1.02, "RPBE": 1.06}, {"member": "H₂S(g) → SH* + H*", "r²SCAN+rVV10": 0.89, "HSE06-D3(BJ)": 0.96, "rev-vdW-DF2": 0.87, "RPBE": 0.85}, {"member": "H₂Se(g) → SeH* + H*", "r²SCAN+rVV10": 0.72, "HSE06-D3(BJ)": 0.78, "rev-vdW-DF2": 0.71, "RPBE": 0.67}, {"member": "NH₂N(CH₃)₂(g) → NH₂* + N(CH₃)₂*", "note": "Its own record lists a doubt. In its lowest product a fragment is also bonded to a further atom of the surface, and other members may have missed such a form. Its reaction energy is for the product in which NH₂ goes to the As atom and N(CH₃)₂ to the Al atom, and its other values are for a path on which NH₂ goes to the Al atom and N(CH₃)₂ to the As atom.", "r²SCAN+rVV10": 1.1, "HSE06-D3(BJ)": 1.6, "rev-vdW-DF2": 0.97, "RPBE": 1.25}, {"member": "NH₃(g) → NH₂* + H*", "r²SCAN+rVV10": 1.9, "HSE06-D3(BJ)": 2.0, "rev-vdW-DF2": 1.78, "RPBE": 1.78}, {"member": "PH₂C(CH₃)₃(g) → PHC(CH₃)₃* + H*", "note": "In its lowest product a fragment is also bonded to a further atom of the surface, and other members may have missed such a form. Its reaction energy is for the product in which PHC(CH₃)₃ goes to the As atom and H to the Al atom, and its other values are for a path on which PHC(CH₃)₃ goes to the Al atom and H to the As atom.", "r²SCAN+rVV10": 1.48, "HSE06-D3(BJ)": 1.54, "rev-vdW-DF2": 1.41, "RPBE": 1.41}, {"member": "Sb(CH₃)₃(g) → Sb(CH₃)₂* + CH₃*", "note": "Its own record lists a doubt. In its lowest product a fragment is also bonded to a further atom of the surface, and other members may have missed such a form.", "r²SCAN+rVV10": 1.58, "HSE06-D3(BJ)": 1.69, "rev-vdW-DF2": 1.45, "RPBE": 1.52}, {"member": "SbH₃(g) → SbH₂* + H*", "note": "Its reaction energy is for the product in which SbH₂ goes to the As atom and H to the Al atom, and its other values are for a path on which SbH₂ goes to the Al atom and H to the As atom.", "r²SCAN+rVV10": 0.9, "HSE06-D3(BJ)": 0.98, "rev-vdW-DF2": 0.79, "RPBE": 0.82}, {"member": "SiH₄(g) → SiH₃* + H*", "r²SCAN+rVV10": 0.76, "HSE06-D3(BJ)": 0.76, "rev-vdW-DF2": 0.79, "RPBE": 0.91}, {"member": "Si₂H₆(g) → SiH₃* + SiH₃*", "r²SCAN+rVV10": 1.37, "HSE06-D3(BJ)": 1.35, "rev-vdW-DF2": 1.29, "RPBE": 1.28}, {"member": "Te(C₂H₅)₂(g) → TeC₂H₅* + C₂H₅*", "note": "In its lowest product a fragment is also bonded to a further atom of the surface, and other members may have missed such a form.", "r²SCAN+rVV10": 1.63, "HSE06-D3(BJ)": 1.87, "rev-vdW-DF2": 1.46, "RPBE": 1.6}, {"member": "Zn(C₂H₅)₂(g) → ZnC₂H₅* + C₂H₅*", "note": "A path with no barrier was found. The rise from the adsorbed complex is unknown."}], "agreement": {"margin": 0.03, "all methods but RPBE": {"on_each_member's_sign": {"agree": 14, "disagree": 0}, "on_each_pair's_order": {"agree": 81, "disagree": 3, "too_close_to_tell": 7}}, "all methods": {"on_each_member's_sign": {"agree": 14, "disagree": 0}, "on_each_pair's_order": {"agree": 79, "disagree": 5, "too_close_to_tell": 7}}, "HSE06-D3(BJ) against r²SCAN+rVV10": {"on_each_member's_sign": {"agree": 14, "disagree": 0}, "on_each_pair's_order": {"agree": 83, "disagree": 2, "too_close_to_tell": 6}, "mean_difference": 0.108, "mean_absolute_difference_as_percent_of_the_mean_size": 9.4, "mean_absolute_difference_in_changes_between_members_as_percent_of_their_mean_size": 26.4}, "rev-vdW-DF2 against r²SCAN+rVV10": {"on_each_member's_sign": {"agree": 14, "disagree": 0}, "on_each_pair's_order": {"agree": 84, "disagree": 0, "too_close_to_tell": 7}, "mean_difference": -0.0836, "mean_absolute_difference_as_percent_of_the_mean_size": 7.2, "mean_absolute_difference_in_changes_between_members_as_percent_of_their_mean_size": 13.6}, "RPBE against r²SCAN+rVV10": {"on_each_member's_sign": {"agree": 14, "disagree": 0}, "on_each_pair's_order": {"agree": 82, "disagree": 2, "too_close_to_tell": 7}, "mean_difference": -0.0414, "mean_absolute_difference_as_percent_of_the_mean_size": 6.9, "mean_absolute_difference_in_changes_between_members_as_percent_of_their_mean_size": 21.8}}}, {"quantity": "the saddle's energy from the gas, in eV", "methods_and_checks": ["Plane-wave PAW DFT on slabs in VASP 6.6.1, with no zero-point terms. A learned potential proposed the structures, r²SCAN+rVV10 converged them, and any other method is a single point on those. This sort of step missed our check against measurements. Against 3 measured activation energies of hydrides' and HCl's sticking on Si(001) and Ge(001), with zero-point terms added and the lowest of our mechanisms for each, r²SCAN+rVV10 was off by 0.33 eV on average (98% of their mean size), and too low in each. On the same structures the error was 0.26 eV (77%) in HSE06-D3(BJ), 0.21 eV (62%) in rev-vdW-DF2, 0.19 eV (57%) in RPBE. An apparent activation energy of sticking is only a rough measure of the saddle's energy from the gas. These checks, and any counts of repeated searches, are from calculations in our DFT code, another code. On our DFT code's structures for 81 cases, VASP's barriers and energies differed from that code's by a mean 0.016 eV in r²SCAN+rVV10 (1.4% of their mean size), by 0.009 eV or less in HSE06-D3(BJ) and RPBE (under 1%), and by 0.031 eV in rev-vdW-DF2 (3%). In the 38 quickest of 64 cases that were repeated whole, r²SCAN+rVV10's values differed by a median 0.013 eV (1%). But three of those searches ended with another path or site, and had values up to fourfold, or 1.5 eV, apart. RPBE has no dispersion term, so can put a state that dispersion binds, as it does a large adsorbed molecule, far too high. The methods' agreement is therefore also counted without it."], "members": [{"member": "As(CH₃)₃(g) → As(CH₃)₂* + CH₃*", "note": "In its lowest product a fragment is also bonded to a further atom of the surface, and other members may have missed such a form.", "r²SCAN+rVV10": 0.64, "HSE06-D3(BJ)": 0.62, "rev-vdW-DF2": 0.66, "RPBE": 1.57}, {"member": "Bi(CH₃)₃(g) → Bi(CH₃)₂* + CH₃*", "note": "Its own record lists a doubt.", "r²SCAN+rVV10": -0.08, "HSE06-D3(BJ)": -0.25, "rev-vdW-DF2": 0.02, "RPBE": 0.82}, {"member": "GaCl₃(g) → GaCl₂* + Cl*", "note": "Its own record lists a doubt. Its saddle is very loose, or another motion's.", "r²SCAN+rVV10": -2.06, "HSE06-D3(BJ)": -2.24, "rev-vdW-DF2": -1.9, "RPBE": -1.01}, {"member": "GeH₄(g) → GeH₃* + H*", "note": "Its reaction energy is for the product in which GeH₃ goes to the As atom and H to the Al atom, and its other values are for a path on which GeH₃ goes to the Al atom and H to the As atom.", "r²SCAN+rVV10": 0.61, "HSE06-D3(BJ)": 0.55, "rev-vdW-DF2": 0.62, "RPBE": 1.08}, {"member": "H₂S(g) → SH* + H*", "r²SCAN+rVV10": -0.21, "HSE06-D3(BJ)": -0.23, "rev-vdW-DF2": -0.13, "RPBE": 0.36}, {"member": "H₂Se(g) → SeH* + H*", "r²SCAN+rVV10": -0.36, "HSE06-D3(BJ)": -0.44, "rev-vdW-DF2": -0.3, "RPBE": 0.2}, {"member": "NH₂N(CH₃)₂(g) → NH₂* + N(CH₃)₂*", "note": "Its own record lists a doubt. In its lowest product a fragment is also bonded to a further atom of the surface, and other members may have missed such a form. Its reaction energy is for the product in which NH₂ goes to the As atom and N(CH₃)₂ to the Al atom, and its other values are for a path on which NH₂ goes to the Al atom and N(CH₃)₂ to the As atom.", "r²SCAN+rVV10": -0.8, "HSE06-D3(BJ)": -0.3, "rev-vdW-DF2": -0.73, "RPBE": 0.31}, {"member": "NH₃(g) → NH₂* + H*", "r²SCAN+rVV10": 0.1, "HSE06-D3(BJ)": 0.21, "rev-vdW-DF2": 0.17, "RPBE": 0.62}, {"member": "PH₂C(CH₃)₃(g) → PHC(CH₃)₃* + H*", "note": "In its lowest product a fragment is also bonded to a further atom of the surface, and other members may have missed such a form. Its reaction energy is for the product in which PHC(CH₃)₃ goes to the As atom and H to the Al atom, and its other values are for a path on which PHC(CH₃)₃ goes to the Al atom and H to the As atom.", "r²SCAN+rVV10": 0.06, "HSE06-D3(BJ)": -0.06, "rev-vdW-DF2": 0.14, "RPBE": 0.91}, {"member": "Sb(CH₃)₃(g) → Sb(CH₃)₂* + CH₃*", "note": "Its own record lists a doubt. In its lowest product a fragment is also bonded to a further atom of the surface, and other members may have missed such a form.", "r²SCAN+rVV10": 0.31, "HSE06-D3(BJ)": 0.15, "rev-vdW-DF2": 0.34, "RPBE": 1.17}, {"member": "SbH₃(g) → SbH₂* + H*", "note": "Its reaction energy is for the product in which SbH₂ goes to the As atom and H to the Al atom, and its other values are for a path on which SbH₂ goes to the Al atom and H to the As atom.", "r²SCAN+rVV10": 0.12, "HSE06-D3(BJ)": -0.04, "rev-vdW-DF2": 0.11, "RPBE": 0.64}, {"member": "SiH₄(g) → SiH₃* + H*", "r²SCAN+rVV10": 0.31, "HSE06-D3(BJ)": 0.21, "rev-vdW-DF2": 0.39, "RPBE": 0.91}, {"member": "Si₂H₆(g) → SiH₃* + SiH₃*", "r²SCAN+rVV10": 0.59, "HSE06-D3(BJ)": 0.35, "rev-vdW-DF2": 0.57, "RPBE": 1.28}, {"member": "Te(C₂H₅)₂(g) → TeC₂H₅* + C₂H₅*", "note": "In its lowest product a fragment is also bonded to a further atom of the surface, and other members may have missed such a form.", "r²SCAN+rVV10": 0.07, "HSE06-D3(BJ)": 0.07, "rev-vdW-DF2": 0.0, "RPBE": 1.08}, {"member": "Zn(C₂H₅)₂(g) → ZnC₂H₅* + C₂H₅*", "note": "A path with no barrier was found."}], "agreement": {"margin": 0.03, "all methods but RPBE": {"on_each_member's_sign": {"agree": 10, "disagree": 2, "too_close_to_tell": 2}, "on_each_pair's_order": {"agree": 77, "disagree": 4, "too_close_to_tell": 10}}, "all methods": {"on_each_member's_sign": {"agree": 7, "disagree": 6, "too_close_to_tell": 1}, "on_each_pair's_order": {"agree": 71, "disagree": 13, "too_close_to_tell": 7}}, "HSE06-D3(BJ) against r²SCAN+rVV10": {"on_each_member's_sign": {"agree": 12, "disagree": 2}, "on_each_pair's_order": {"agree": 79, "disagree": 3, "too_close_to_tell": 9}, "mean_difference": -0.05, "mean_absolute_difference_as_percent_of_the_mean_size": 30.4, "mean_absolute_difference_in_changes_between_members_as_percent_of_their_mean_size": 25.0}, "rev-vdW-DF2 against r²SCAN+rVV10": {"on_each_member's_sign": {"agree": 12, "disagree": 0, "too_close_to_tell": 2}, "on_each_pair's_order": {"agree": 82, "disagree": 0, "too_close_to_tell": 9}, "mean_difference": 0.0471, "mean_absolute_difference_as_percent_of_the_mean_size": 13.6, "mean_absolute_difference_in_changes_between_members_as_percent_of_their_mean_size": 9.3}, "RPBE against r²SCAN+rVV10": {"on_each_member's_sign": {"agree": 10, "disagree": 4}, "on_each_pair's_order": {"agree": 75, "disagree": 8, "too_close_to_tell": 8}, "mean_difference": 0.76, "mean_absolute_difference_as_percent_of_the_mean_size": 168.4, "mean_absolute_difference_in_changes_between_members_as_percent_of_their_mean_size": 36.5}}}, {"quantity": "the adsorption energy, in eV", "methods_and_checks": ["Plane-wave PAW DFT on slabs in VASP 6.6.1, with no zero-point terms. A learned potential proposed the structures, r²SCAN+rVV10 converged them, and any other method is a single point on those. This sort of step missed our check against measurements. Against 3 measured activation energies of hydrides' and HCl's sticking on Si(001) and Ge(001), with zero-point terms added and the lowest of our mechanisms for each, r²SCAN+rVV10 was off by 0.33 eV on average (98% of their mean size), and too low in each. On the same structures the error was 0.26 eV (77%) in HSE06-D3(BJ), 0.21 eV (62%) in rev-vdW-DF2, 0.19 eV (57%) in RPBE. An apparent activation energy of sticking is only a rough measure of the saddle's energy from the gas. These checks, and any counts of repeated searches, are from calculations in our DFT code, another code. On our DFT code's structures for 81 cases, VASP's barriers and energies differed from that code's by a mean 0.016 eV in r²SCAN+rVV10 (1.4% of their mean size), by 0.009 eV or less in HSE06-D3(BJ) and RPBE (under 1%), and by 0.031 eV in rev-vdW-DF2 (3%). In the 38 quickest of 64 cases that were repeated whole, r²SCAN+rVV10's values differed by a median 0.013 eV (1%). But three of those searches ended with another path or site, and had values up to fourfold, or 1.5 eV, apart. RPBE has no dispersion term, so can put a state that dispersion binds, as it does a large adsorbed molecule, far too high. The methods' agreement is therefore also counted without it."], "members": [{"member": "As(CH₃)₃(g) → As(CH₃)₂* + CH₃*", "note": "In its lowest product a fragment is also bonded to a further atom of the surface, and other members may have missed such a form.", "r²SCAN+rVV10": -1.38, "HSE06-D3(BJ)": -1.6, "rev-vdW-DF2": -1.18, "RPBE": -0.42}, {"member": "Bi(CH₃)₃(g) → Bi(CH₃)₂* + CH₃*", "note": "Its own record lists a doubt.", "r²SCAN+rVV10": -1.0, "HSE06-D3(BJ)": -1.27, "rev-vdW-DF2": -0.85, "RPBE": -0.09}, {"member": "GaCl₃(g) → GaCl₂* + Cl*", "note": "Its own record lists a doubt.", "r²SCAN+rVV10": -2.78, "HSE06-D3(BJ)": -2.94, "rev-vdW-DF2": -2.53, "RPBE": -1.43}, {"member": "GeH₄(g) → GeH₃* + H*", "note": "Its reaction energy is for the product in which GeH₃ goes to the As atom and H to the Al atom, and its other values are for a path on which GeH₃ goes to the Al atom and H to the As atom.", "r²SCAN+rVV10": -0.46, "HSE06-D3(BJ)": -0.57, "rev-vdW-DF2": -0.4, "RPBE": 0.02}, {"member": "H₂S(g) → SH* + H*", "r²SCAN+rVV10": -1.1, "HSE06-D3(BJ)": -1.18, "rev-vdW-DF2": -1.0, "RPBE": -0.49}, {"member": "H₂Se(g) → SeH* + H*", "r²SCAN+rVV10": -1.09, "HSE06-D3(BJ)": -1.22, "rev-vdW-DF2": -1.01, "RPBE": -0.47}, {"member": "NH₂N(CH₃)₂(g) → NH₂* + N(CH₃)₂*", "note": "Its own record lists a doubt. In its lowest product a fragment is also bonded to a further atom of the surface, and other members may have missed such a form. Its reaction energy is for the product in which NH₂ goes to the As atom and N(CH₃)₂ to the Al atom, and its other values are for a path on which NH₂ goes to the Al atom and N(CH₃)₂ to the As atom.", "r²SCAN+rVV10": -1.89, "HSE06-D3(BJ)": -1.9, "rev-vdW-DF2": -1.7, "RPBE": -0.94}, {"member": "NH₃(g) → NH₂* + H*", "r²SCAN+rVV10": -1.8, "HSE06-D3(BJ)": -1.79, "rev-vdW-DF2": -1.61, "RPBE": -1.16}, {"member": "PH₂C(CH₃)₃(g) → PHC(CH₃)₃* + H*", "note": "In its lowest product a fragment is also bonded to a further atom of the surface, and other members may have missed such a form. Its reaction energy is for the product in which PHC(CH₃)₃ goes to the As atom and H to the Al atom, and its other values are for a path on which PHC(CH₃)₃ goes to the Al atom and H to the As atom.", "r²SCAN+rVV10": -1.42, "HSE06-D3(BJ)": -1.6, "rev-vdW-DF2": -1.26, "RPBE": -0.5}, {"member": "Sb(CH₃)₃(g) → Sb(CH₃)₂* + CH₃*", "note": "Its own record lists a doubt. In its lowest product a fragment is also bonded to a further atom of the surface, and other members may have missed such a form.", "r²SCAN+rVV10": -1.27, "HSE06-D3(BJ)": -1.54, "rev-vdW-DF2": -1.12, "RPBE": -0.35}, {"member": "SbH₃(g) → SbH₂* + H*", "note": "Its reaction energy is for the product in which SbH₂ goes to the As atom and H to the Al atom, and its other values are for a path on which SbH₂ goes to the Al atom and H to the As atom.", "r²SCAN+rVV10": -0.78, "HSE06-D3(BJ)": -1.01, "rev-vdW-DF2": -0.68, "RPBE": -0.18}, {"member": "SiH₄(g) → SiH₃* + H*", "r²SCAN+rVV10": -0.45, "HSE06-D3(BJ)": -0.55, "rev-vdW-DF2": -0.4, "RPBE": 0.03}, {"member": "Si₂H₆(g) → SiH₃* + SiH₃*", "r²SCAN+rVV10": -0.78, "HSE06-D3(BJ)": -1.0, "rev-vdW-DF2": -0.72, "RPBE": 0.09}, {"member": "Te(C₂H₅)₂(g) → TeC₂H₅* + C₂H₅*", "note": "In its lowest product a fragment is also bonded to a further atom of the surface, and other members may have missed such a form.", "r²SCAN+rVV10": -1.56, "HSE06-D3(BJ)": -1.8, "rev-vdW-DF2": -1.46, "RPBE": -0.52}, {"member": "Zn(C₂H₅)₂(g) → ZnC₂H₅* + C₂H₅*", "note": "In its lowest product a fragment is also bonded to a further atom of the surface, and other members may have missed such a form.", "r²SCAN+rVV10": -1.4, "HSE06-D3(BJ)": -1.55, "rev-vdW-DF2": -1.01, "RPBE": 0.28}], "agreement": {"margin": 0.03, "all methods but RPBE": {"on_each_member's_sign": {"agree": 15, "disagree": 0}, "on_each_pair's_order": {"agree": 93, "disagree": 3, "too_close_to_tell": 9}}, "all methods": {"on_each_member's_sign": {"agree": 11, "disagree": 2, "too_close_to_tell": 2}, "on_each_pair's_order": {"agree": 76, "disagree": 19, "too_close_to_tell": 10}}, "HSE06-D3(BJ) against r²SCAN+rVV10": {"on_each_member's_sign": {"agree": 15, "disagree": 0}, "on_each_pair's_order": {"agree": 95, "disagree": 2, "too_close_to_tell": 8}, "mean_difference": -0.157, "mean_absolute_difference_as_percent_of_the_mean_size": 12.4, "mean_absolute_difference_in_changes_between_members_as_percent_of_their_mean_size": 15.3}, "rev-vdW-DF2 against r²SCAN+rVV10": {"on_each_member's_sign": {"agree": 15, "disagree": 0}, "on_each_pair's_order": {"agree": 97, "disagree": 1, "too_close_to_tell": 7}, "mean_difference": 0.149, "mean_absolute_difference_as_percent_of_the_mean_size": 11.6, "mean_absolute_difference_in_changes_between_members_as_percent_of_their_mean_size": 14.5}, "RPBE against r²SCAN+rVV10": {"on_each_member's_sign": {"agree": 11, "disagree": 2, "too_close_to_tell": 2}, "on_each_pair's_order": {"agree": 80, "disagree": 16, "too_close_to_tell": 9}, "mean_difference": 0.869, "mean_absolute_difference_as_percent_of_the_mean_size": 68.0, "mean_absolute_difference_in_changes_between_members_as_percent_of_their_mean_size": 53.4}}}, {"quantity": "the reaction energy, in eV", "methods_and_checks": ["Plane-wave PAW DFT on slabs in VASP 6.6.1, with no zero-point terms. A learned potential proposed the structures, r²SCAN+rVV10 converged them, and any other method is a single point on those. This sort of step missed our check against measurements. Against 3 measured activation energies of hydrides' and HCl's sticking on Si(001) and Ge(001), with zero-point terms added and the lowest of our mechanisms for each, r²SCAN+rVV10 was off by 0.33 eV on average (98% of their mean size), and too low in each. On the same structures the error was 0.26 eV (77%) in HSE06-D3(BJ), 0.21 eV (62%) in rev-vdW-DF2, 0.19 eV (57%) in RPBE. An apparent activation energy of sticking is only a rough measure of the saddle's energy from the gas. These checks, and any counts of repeated searches, are from calculations in our DFT code, another code. On our DFT code's structures for 81 cases, VASP's barriers and energies differed from that code's by a mean 0.016 eV in r²SCAN+rVV10 (1.4% of their mean size), by 0.009 eV or less in HSE06-D3(BJ) and RPBE (under 1%), and by 0.031 eV in rev-vdW-DF2 (3%). In the 38 quickest of 64 cases that were repeated whole, r²SCAN+rVV10's values differed by a median 0.013 eV (1%). But three of those searches ended with another path or site, and had values up to fourfold, or 1.5 eV, apart. RPBE has no dispersion term, so can put a state that dispersion binds, as it does a large adsorbed molecule, far too high. The methods' agreement is therefore also counted without it."], "members": [{"member": "As(CH₃)₃(g) → As(CH₃)₂* + CH₃*", "note": "In its lowest product a fragment is also bonded to a further atom of the surface, and other members may have missed such a form.", "r²SCAN+rVV10": -1.43, "HSE06-D3(BJ)": -1.68, "rev-vdW-DF2": -1.29, "RPBE": -0.35}, {"member": "Bi(CH₃)₃(g) → Bi(CH₃)₂* + CH₃*", "note": "Its own record lists a doubt.", "r²SCAN+rVV10": -1.85, "HSE06-D3(BJ)": -2.2, "rev-vdW-DF2": -1.69, "RPBE": -0.7}, {"member": "GaCl₃(g) → GaCl₂* + Cl*", "note": "Its own record lists a doubt.", "r²SCAN+rVV10": -2.54, "HSE06-D3(BJ)": -2.77, "rev-vdW-DF2": -2.36, "RPBE": -1.17}, {"member": "GeH₄(g) → GeH₃* + H*", "note": "Its reaction energy is for the product in which GeH₃ goes to the As atom and H to the Al atom, and its other values are for a path on which GeH₃ goes to the Al atom and H to the As atom.", "r²SCAN+rVV10": -0.83, "HSE06-D3(BJ)": -0.98, "rev-vdW-DF2": -0.73, "RPBE": -0.16}, {"member": "H₂S(g) → SH* + H*", "r²SCAN+rVV10": -1.29, "HSE06-D3(BJ)": -1.38, "rev-vdW-DF2": -1.16, "RPBE": -0.7}, {"member": "H₂Se(g) → SeH* + H*", "r²SCAN+rVV10": -1.38, "HSE06-D3(BJ)": -1.53, "rev-vdW-DF2": -1.27, "RPBE": -0.78}, {"member": "NH₂N(CH₃)₂(g) → NH₂* + N(CH₃)₂*", "note": "Its own record lists a doubt. In its lowest product a fragment is also bonded to a further atom of the surface, and other members may have missed such a form. Its reaction energy is for the product in which NH₂ goes to the As atom and N(CH₃)₂ to the Al atom, and its other values are for a path on which NH₂ goes to the Al atom and N(CH₃)₂ to the As atom.", "r²SCAN+rVV10": -2.18, "HSE06-D3(BJ)": -2.1, "rev-vdW-DF2": -2.0, "RPBE": -1.04}, {"member": "NH₃(g) → NH₂* + H*", "r²SCAN+rVV10": -0.88, "HSE06-D3(BJ)": -0.83, "rev-vdW-DF2": -0.74, "RPBE": -0.31}, {"member": "PH₂C(CH₃)₃(g) → PHC(CH₃)₃* + H*", "note": "In its lowest product a fragment is also bonded to a further atom of the surface, and other members may have missed such a form. Its reaction energy is for the product in which PHC(CH₃)₃ goes to the As atom and H to the Al atom, and its other values are for a path on which PHC(CH₃)₃ goes to the Al atom and H to the As atom.", "r²SCAN+rVV10": -0.91, "HSE06-D3(BJ)": -1.12, "rev-vdW-DF2": -0.87, "RPBE": 0.07}, {"member": "Sb(CH₃)₃(g) → Sb(CH₃)₂* + CH₃*", "note": "Its own record lists a doubt. In its lowest product a fragment is also bonded to a further atom of the surface, and other members may have missed such a form.", "r²SCAN+rVV10": -1.75, "HSE06-D3(BJ)": -2.1, "rev-vdW-DF2": -1.62, "RPBE": -0.63}, {"member": "SbH₃(g) → SbH₂* + H*", "note": "Its reaction energy is for the product in which SbH₂ goes to the As atom and H to the Al atom, and its other values are for a path on which SbH₂ goes to the Al atom and H to the As atom.", "r²SCAN+rVV10": -1.14, "HSE06-D3(BJ)": -1.36, "rev-vdW-DF2": -1.1, "RPBE": -0.43}, {"member": "SiH₄(g) → SiH₃* + H*", "r²SCAN+rVV10": -0.75, "HSE06-D3(BJ)": -0.92, "rev-vdW-DF2": -0.68, "RPBE": -0.11}, {"member": "Si₂H₆(g) → SiH₃* + SiH₃*", "r²SCAN+rVV10": -0.98, "HSE06-D3(BJ)": -1.27, "rev-vdW-DF2": -0.93, "RPBE": -0.12}, {"member": "Te(C₂H₅)₂(g) → TeC₂H₅* + C₂H₅*", "note": "In RPBE another of its products lies lower. In its lowest product a fragment is also bonded to a further atom of the surface, and other members may have missed such a form.", "r²SCAN+rVV10": -1.79, "HSE06-D3(BJ)": -2.1, "rev-vdW-DF2": -1.72, "RPBE": -0.5}, {"member": "Zn(C₂H₅)₂(g) → ZnC₂H₅* + C₂H₅*", "note": "In RPBE another of its products lies lower. In its lowest product a fragment is also bonded to a further atom of the surface, and other members may have missed such a form.", "r²SCAN+rVV10": -1.98, "HSE06-D3(BJ)": -2.16, "rev-vdW-DF2": -1.59, "RPBE": -0.51}], "agreement": {"margin": 0.03, "all methods but RPBE": {"on_each_member's_sign": {"agree": 15, "disagree": 0}, "on_each_pair's_order": {"agree": 91, "disagree": 6, "too_close_to_tell": 8}}, "all methods": {"on_each_member's_sign": {"agree": 14, "disagree": 1}, "on_each_pair's_order": {"agree": 76, "disagree": 23, "too_close_to_tell": 6}}, "HSE06-D3(BJ) against r²SCAN+rVV10": {"on_each_member's_sign": {"agree": 15, "disagree": 0}, "on_each_pair's_order": {"agree": 95, "disagree": 5, "too_close_to_tell": 5}, "mean_difference": -0.188, "mean_absolute_difference_as_percent_of_the_mean_size": 14.2, "mean_absolute_difference_in_changes_between_members_as_percent_of_their_mean_size": 22.4}, "rev-vdW-DF2 against r²SCAN+rVV10": {"on_each_member's_sign": {"agree": 15, "disagree": 0}, "on_each_pair's_order": {"agree": 98, "disagree": 2, "too_close_to_tell": 5}, "mean_difference": 0.129, "mean_absolute_difference_as_percent_of_the_mean_size": 8.9, "mean_absolute_difference_in_changes_between_members_as_percent_of_their_mean_size": 13.7}, "RPBE against r²SCAN+rVV10": {"on_each_member's_sign": {"agree": 14, "disagree": 1}, "on_each_pair's_order": {"agree": 84, "disagree": 17, "too_close_to_tell": 4}, "mean_difference": 0.949, "mean_absolute_difference_as_percent_of_the_mean_size": 65.7, "mean_absolute_difference_in_changes_between_members_as_percent_of_their_mean_size": 56.2}}}]}